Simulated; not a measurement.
{"formula": "LaPdBi", "space_group": "F-43m", "property": "relaxed structure and ground state", "method": {"name": "PBE+D3", "program": "dft", "in_general": "The crystal is relaxed with density functional theory in a plane-wave PAW code, using PBE+D3, with spin. That is PBE, a GGA functional, with the D3(BJ) correction for dispersion forces. DFT starts from a learned potential's guess (PET-MAD or PET-OMat) where that lies near the starting structure, and from the starting structure too where the guess goes far. A few collinear magnetic orders are tried wherever a moment survives, and the relaxation keeps the starting symmetry unless such an order lowers it. All this is at 0 K, for perfectly ordered crystals, without zero-point energy, spin–orbit coupling or a Hubbard U.", "caveats": ["Spin–orbit coupling, which is left out, may narrow or close this gap. In our tests on 266 insulators with bismuth, pooled over methods from PBE and r²SCAN to hybrids and G₀W₀, it took 0.45 eV off the gap in the median, and up to 1.7."]}, "values": {"volume_Å3_per_atom": 26.93, "density_g_per_cm3": 9.34, "formation_energy_eV_per_atom": -0.966, "band_gap_eV": 0.31, "least_direct_gap_eV": 0.48, "magnetic_order": "none"}, "structure": {"cell": {"a": 6.862}, "sites": [["La", "4a", 0, 0, 0], ["Pd", "4c", 0.25, 0.25, 0.25], ["Bi", "4b", 0.5, 0.5, 0.5]], "relaxed_in": "PBE+D3", "starting_structure": "a calculated one from the Materials Project", "before_relaxation": {"space_group": "F-43m", "cell": {"a": 6.925}, "sites": [["La", "4a", 0, 0, 0], ["Pd", "4c", 0.25, 0.25, 0.25], ["Bi", "4b", 0.5, 0.5, 0.5]]}}, "notes_on_the_results": {"notes": ["Relaxed LaPdBi: space group F-43m, 3 atoms in the primitive cell, 26.93 Å³ per atom, 9.34 g/cm³", "Neighbours: La has 4 Pd at 2.97 Å and 6 Bi at 3.43 Å. Pd has 4 La at 2.97 Å and 4 Bi at 2.97 Å. Bi has 4 Pd at 2.97 Å and 6 La at 3.43 Å.", "Formation energy: −0.966 eV per atom, from double hcp La (space group P6_3/mmc), fcc Pd (space group Fm-3m) and rhombohedral Bi (space group R-3m).", "Magnetism: no moments survive from a start with parallel spins.", "Band gap (PBE+D3): 0.31 eV, indirect, from Γ to a point near k = (0.73, 0, 0). The least direct gap is 0.48 eV, at Γ. Spin–orbit coupling, which is left out, may narrow or close this gap. In our tests on 266 insulators with bismuth, pooled over methods from PBE and r²SCAN to hybrids and G₀W₀, it took 0.45 eV off the gap in the median, and up to 1.7. Here k is in the reciprocal axes of the conventional cell."]}, "run_times": {"this_calculation": ["PBE+D3 single point, 4 runs (3 atoms): from 7 s (5×5×5 k-mesh, spin-polarised) to 13 s (8×8×8 k-mesh) on 4 vCPUs, summing to 43 s.", "PBE+D3 relaxation (3 atoms, 6×6×6 k-mesh, 4 steps): 5 s on 4 vCPUs (AMD EPYC).", "PBE+D3 single point with band energies, 2 runs (3 atoms, 7×7×7 k-mesh): 8 s (bands at 8 k-points) and 10 s (bands at 69 k-points) on 4 vCPUs.", "s-dftd3, D3 dispersion energies at several volumes (3 atoms): 2 s on 4 vCPUs (AMD EPYC).", "Together these used 4.5 vCPU-minutes."]}}